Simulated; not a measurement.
{"formula": "Nb12InSb3", "space_group": "Pmmm", "property": "electric field gradients and quadrupole couplings", "method": {"name": "r²SCAN", "program": "dft", "known_error": "In our tests on 74 crystals, 83 quadrupole couplings of various elements lay typically 10% from the measured ones, and within 25% four times in five, though small ones can be far off."}, "notes": ["The gradients are for atoms at rest. Vzz is the tensor's principal value of largest size. A coupling is the size of eQVzz/h, for the isotope's tabulated quadrupole moment Q (Stone, IAEA, INDC(NDS)-0833, 2021). A site's number counts its element's sites in the structure's order.", "Spin–orbit coupling is left out, which can move the gradients at and beside In and Sb. In our tests it moved some heavy elements' by next to nothing, and Bi's in Bi₂Se₃ by over half."], "caution": "Some of these results are doubtful; see the notes after them.", "structure": {"cell": {"a": 5.293, "b": 5.29, "c": 10.573}, "sites": [["Nb", "2i", 0.2479, 0, 0], ["Nb", "2j", 0.2484, 0, 0.5], ["Nb", "2r", 0, 0.5, 0.1256], ["Nb", "2r", 0, 0.5, 0.374], ["Nb", "4v", 0.5, 0.2467, 0.2519], ["In", "1f", 0.5, 0.5, 0], ["Sb", "1h", 0.5, 0.5, 0.5], ["Sb", "2q", 0, 0, 0.2495]], "relaxed_in": "r²SCAN", "starting_structure": "a calculated one, made by putting other elements into a structure from the Materials Project or the Crystallography Open Database and relaxing it with the learned potential PET-OMat"}, "values": {"sites": {"Nb1": {"Vzz_1e21_V_per_m2": 4.88, "asymmetry": 0.64, "isotope": "93Nb", "quadrupole_coupling_size_MHz": 37.8, "highest_NQR_line_MHz": 6.08}, "Nb2": {"Vzz_1e21_V_per_m2": 2.21, "asymmetry": 0.33, "isotope": "93Nb", "quadrupole_coupling_size_MHz": 17.1, "highest_NQR_line_MHz": 2.82}, "Nb3": {"Vzz_1e21_V_per_m2": 5.65, "asymmetry": 0.54, "isotope": "93Nb", "quadrupole_coupling_size_MHz": 43.7, "highest_NQR_line_MHz": 7.11}, "Nb4": {"Vzz_1e21_V_per_m2": 2.04, "asymmetry": 0.23, "isotope": "93Nb", "quadrupole_coupling_size_MHz": 15.8, "highest_NQR_line_MHz": 2.62}, "Nb5": {"Vzz_1e21_V_per_m2": 3.66, "asymmetry": 0.45, "isotope": "93Nb", "quadrupole_coupling_size_MHz": 28.3, "highest_NQR_line_MHz": 4.65}, "In": {"Vzz_1e21_V_per_m2": -0.88, "asymmetry": 0.92, "isotope": "115In", "quadrupole_coupling_size_MHz": 16.4, "highest_NQR_line_MHz": 2.54}, "Sb1": {"Vzz_1e21_V_per_m2": -1.09, "asymmetry": 0.64, "Vzz_axis": "along c", "isotope": "121Sb", "quadrupole_coupling_size_MHz": 14.3, "highest_NQR_line_MHz": 4.0}, "Sb2": {"Vzz_1e21_V_per_m2": 0.11, "asymmetry": 0.65, "Vzz_axis": "along a", "isotope": "121Sb", "quadrupole_coupling_size_MHz": 1.4, "highest_NQR_line_MHz": 0.392}}}, "ground_state": {"method": "r²SCAN", "program": "dft", "energy_above_hull_meV_per_atom": 14, "magnetic_order": "none"}, "notes_on_the_results": {"notes": ["At Sb2, a coarser mesh of k-points changes the gradient by 8%.", "By Löwdin's projections, Sb1's p orbital along the axis of Vzz holds 1.17 electrons, and the two across it 1.16 each on average; Sb2's p orbital along the axis of Vzz holds 1.15 electrons, and the two across it 1.16 each on average. These counts move charge from anions to cations, so they compare only between sites with like neighbours, and to about 0.03 electron. In our tests an imbalance of under 0.2 electron followed the gradient poorly.", "At Nb1, Nb2, Nb3, Nb4, Nb5 and In, a coarser mesh of k-points may change the gradient by up to a quarter, or by 0.04 × 10²¹ V/m² where it is small.", "Where the asymmetry is near 1, Vzz's sign and axis say little."]}, "run_times": {"this_property": ["r²SCAN single point with electric field gradients, 2 runs (16 atoms): 15 s (648 k-points) and 20 s (294 k-points) on 16 vCPUs.", "r²SCAN single point (16 atoms, 294 k-points): 23 s on 16 vCPUs (Intel Xeon).", "Together these used 15 vCPU-minutes."]}}